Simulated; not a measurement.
{"formula": "Pd8Zn2P", "space_group": "P4/mmm", "property": "Bader charges", "method": {"name": "r²SCAN, with Bader's analysis of the density", "program": "our DFT code", "known_error": "In our tests on over 100 crystals, our DFT code's and VASP's mean charges of an element differed by 0.01 e in the median, and by about 0.3 e at most, in perchlorates, where our DFT code's match a calculation with all the electrons."}, "notes": ["Sites are numbered by element in the order of the structure's list, and are given only where an element's atoms differ by 0.05 e or more.", "A Bader charge is not an oxidation state: in a salt it's usually smaller, and in an alloy it also counts how the atoms share the space.", "Our own script averages the atoms' charges, and gives any maximum of the density on a bond between two like atoms of a non-metal or metalloid to those atoms.", "Electrons between the atoms, as in an electride, count as an atom's unless the density has a maximum there."], "values": {"mean_charges_e": {"Pd": -0.16, "Zn": 0.58, "P": 0.1}, "charges_of_unlike_sites_e": {"Pd1": -0.21, "Pd2": -0.23, "Pd3": -0.09}, "mean_basin_volumes_Å3": {"Pd": 15.8, "Zn": 11.4, "P": 12.0}}, "structure": {"cell": {"a": 3.884, "c": 10.692}, "sites": [["Pd", "2e", 0, 0.5, 0.5], ["Pd", "2g", 0, 0, 0.3173], ["Pd", "4i", 0, 0.5, 0.1317], ["Zn", "2h", 0.5, 0.5, 0.3182], ["P", "1a", 0, 0, 0]], "relaxed_in": "r²SCAN", "starting_structure": "a calculated one, made by putting other elements into a structure from the Materials Project or the Crystallography Open Database and relaxing it with the learned potential PET-OMat"}, "ground_state": {"method": "r²SCAN", "program": "our DFT code", "energy_above_hull_meV_per_atom": 26, "magnetic_order": "none"}, "run_times": {"this_property": ["Our DFT code, r²SCAN single point with Bader charges (11 atoms, 588 k-points): 38 s on 4 vCPUs (AMD EPYC)."]}}